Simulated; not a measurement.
{"formula": "CuZnNiF6", "space_group": "P4_2nm", "property": "band gap", "method": {"name": "HSE06, without phonons or spin–orbit coupling", "program": "dft", "known_error": "In our tests on 44 magnetic insulators of 3d metals, HSE06 missed the measured gap, mostly an edge of absorption, by 0.7 eV on average, and was usually too wide."}, "notes": ["The least direct gap is taken within one spin.", "HSE06's band edges were sought on its k-mesh, at points where the ground state's bands lie at or near their edges, and where its own levels pointed to a narrower gap. So a place that symmetry doesn't fix is usually taken from those bands, and is only rough.", "Excitations within a partly filled d shell can absorb light far below this gap.", "Coordinates of k are in the reciprocal axes of the conventional cell.", "The remaining notes are on the crystal's structure and ground state.", "r²SCAN+U can choose the wrong magnetic order, or give one to a crystal that really has none."], "caution": "The crystal's structure or ground state is in some doubt; see the notes after the results.", "structure": {"cell": {"a": 4.611, "c": 9.516}, "sites": [["Cu", "2a", 0, 0, 0], ["Zn", "2a", 0, 0, 0.3319], ["Ni", "2a", 0, 0, 0.6667], ["F", "4c", 0.1979, 0.1979, 0.829], ["F", "4c", 0.2048, 0.2048, 0.5016], ["F", "4c", 0.1999, 0.1999, 0.1683]], "relaxed_in": "r²SCAN+U (U = 2.4 eV on Ni)", "starting_structure": "a calculated one from the Alexandria database"}, "values": {"band_gap_eV": 4.07, "gap_type": "indirect", "valence_top_at": "near k = (0.4, 0, 0)", "conduction_bottom_at": "A", "least_direct_gap_eV": 4.19, "least_direct_gap_at": "near k = (0.31, 0.31, 0)", "sizes_of_the_largest_moments_within_atomic_spheres_μB": {"Ni": 1.75, "Cu": 0.84}}, "ground_state": {"method": "r²SCAN+U", "program": "dft", "energy_above_hull_meV_per_atom": 21, "band_gap_eV": 0.9, "magnetic_order": "ferrimagnetic", "kind_of_order_is_decided_in_this_method": false}, "notes_on_the_results": {"notes": ["Both edges belong to the majority spin.", "The remaining notes are on the crystal's structure and ground state.", "The magnetic order is undecided, since the lowest states are too close to rank with confidence."]}, "run_times": {"this_property": ["HSE06 single point with band energies, 2 runs (18 atoms, 75 k-points, spin-polarised): 85 s (bands at 1 k-point) and 91 s (bands at 6 k-points) on 16 vCPUs (AMD EPYC)."]}}